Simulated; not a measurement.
{"formula": "Ge3F8", "space_group": "P2_1/c", "property": "Raman spectrum", "method": {"name": "harmonic modes at Γ, from force constants by displacements in r²SCAN+rVV10, and Born charges and Raman tensors by perturbation theory in r²SCAN, with Placzek's formula for a powder's areas at 532 nm and 300 K, off resonance", "program": "The DFT code, with our own scripts for the modes, their symmetries and their areas", "known_error": "In our tests on 40 insulators, half of 110 measured Raman lines were met within 1.4%, and nine in ten within 7%; the line of largest area was the one that is measured strongest in 8 of 10 crystals (whose spectra we took from memory), and no efficiency was set against a measured one."}, "notes": ["Strongest means of largest area. Widths aren't calculated, and a narrow line may stand taller.", "Only a few kinds of bond are examined in naming a mode's motion, so it may also stretch others.", "The remaining notes are on the crystal's structure and ground state.", "The gap of a halide in r²SCAN+rVV10 is typically 25 to 35% too narrow, by our tests."], "structure": {"cell": {"a": 4.86, "b": 5.038, "c": 12.606, "beta": 111.89}, "sites": [["Ge", "2a", 0, 0, 0], ["Ge", "4e", 0.3748, 0.0926, 0.3317], ["F", "4e", 0.0159, 0.5602, 0.3623], ["F", "4e", 0.219, 0.6952, 0.0584], ["F", "4e", 0.3317, 0.1867, 0.0375], ["F", "4e", 0.4127, 0.0799, 0.752]], "relaxed_in": "r²SCAN+rVV10", "starting_structure": "a calculated one from the Materials Project"}, "values": {"lines_allowed_by_symmetry": 30, "strongest_line_cm-1": 626, "strongest_line_percent_of_area": 22, "strongest_line_efficiency_1e-9_per_cm_per_sr": 65, "total_efficiency_1e-9_per_cm_per_sr": 300, "lines": [{"frequency_cm-1": 53, "symmetry": "Ag", "area_percent_of_strongest": 44, "kinetic_energy_and_motion": "Ge 86%"}, {"frequency_cm-1": 69, "symmetry": "Bg", "area_percent_of_strongest": 14, "kinetic_energy_and_motion": "Ge 63%, F 37%"}, {"frequency_cm-1": 79, "symmetry": "Bg", "area_percent_of_strongest": 6, "kinetic_energy_and_motion": "F 95%"}, {"frequency_cm-1": 97, "symmetry": "Ag", "area_percent_of_strongest": 28, "kinetic_energy_and_motion": "F 76%, Ge 24%"}, {"frequency_cm-1": 108, "symmetry": "Ag", "area_percent_of_strongest": 22, "kinetic_energy_and_motion": "F 63%, Ge 37%"}, {"frequency_cm-1": 117, "symmetry": "Bg", "area_percent_of_strongest": 4, "kinetic_energy_and_motion": "Ge 54%, F 46%"}, {"frequency_cm-1": 135, "symmetry": "Ag", "area_percent_of_strongest": 13, "kinetic_energy_and_motion": "F 71%, Ge 29%"}, {"frequency_cm-1": 136, "symmetry": "Bg", "area_percent_of_strongest": 3, "kinetic_energy_and_motion": "F 88%"}, {"frequency_cm-1": 145, "symmetry": "Ag", "area_percent_of_strongest": 20, "kinetic_energy_and_motion": "F 91%"}, {"frequency_cm-1": 163, "symmetry": "Bg", "area_percent_of_strongest": 28, "kinetic_energy_and_motion": "Ge 56%, F 44%"}, {"frequency_cm-1": 180, "symmetry": "Ag", "area_percent_of_strongest": 36, "kinetic_energy_and_motion": "F 63%, Ge 37%"}, {"frequency_cm-1": 197, "symmetry": "Bg", "area_percent_of_strongest": 18, "kinetic_energy_and_motion": "F 56%, Ge 44%"}, {"frequency_cm-1": 209, "symmetry": "Ag", "area_percent_of_strongest": 7, "kinetic_energy_and_motion": "F 93%"}, {"frequency_cm-1": 254, "symmetry": "Bg", "area_percent_of_strongest": 6, "kinetic_energy_and_motion": "F 73%, Ge 27%"}, {"frequency_cm-1": 272, "symmetry": "Ag", "area_percent_of_strongest": 13, "kinetic_energy_and_motion": "F 72%, Ge 28%; stretches Ge–F"}, {"frequency_cm-1": 284, "symmetry": "Bg", "area_percent_of_strongest": 1, "kinetic_energy_and_motion": "F 94%"}, {"frequency_cm-1": 290, "symmetry": "Ag", "area_percent_of_strongest": 26, "kinetic_energy_and_motion": "F 72%, Ge 28%"}, {"frequency_cm-1": 307, "symmetry": "Ag", "area_percent_of_strongest": 20, "kinetic_energy_and_motion": "F 93%; stretches Ge–F"}, {"frequency_cm-1": 316, "symmetry": "Bg", "area_percent_of_strongest": 2, "kinetic_energy_and_motion": "F 89%"}, {"frequency_cm-1": 343, "symmetry": "Ag", "area_percent_of_strongest": 4, "kinetic_energy_and_motion": "F 96%"}, {"frequency_cm-1": 345, "symmetry": "Bg", "area_percent_of_strongest": 2, "kinetic_energy_and_motion": "F 100%"}, {"frequency_cm-1": 355, "symmetry": "Ag", "area_percent_of_strongest": 20, "kinetic_energy_and_motion": "F 98%"}, {"frequency_cm-1": 359, "symmetry": "Bg", "area_percent_of_strongest": "<1", "kinetic_energy_and_motion": "F 94%"}, {"frequency_cm-1": 417, "symmetry": "Ag", "area_percent_of_strongest": 8, "kinetic_energy_and_motion": "F 100%; stretches Ge–F"}, {"frequency_cm-1": 431, "symmetry": "Bg", "area_percent_of_strongest": 1, "kinetic_energy_and_motion": "F 95%; stretches Ge–F"}, {"frequency_cm-1": 450, "symmetry": "Bg", "area_percent_of_strongest": 5, "kinetic_energy_and_motion": "F 98%; stretches Ge–F"}, {"frequency_cm-1": 478, "symmetry": "Ag", "area_percent_of_strongest": 3, "kinetic_energy_and_motion": "F 99%; stretches Ge–F"}, {"frequency_cm-1": 538, "symmetry": "Bg", "area_percent_of_strongest": "<1", "kinetic_energy_and_motion": "F 92%; stretches Ge–F"}, {"frequency_cm-1": 624, "symmetry": "Bg", "area_percent_of_strongest": 3, "kinetic_energy_and_motion": "F 99%; stretches Ge–F"}, {"frequency_cm-1": 626, "symmetry": "Ag", "area_percent_of_strongest": 100, "kinetic_energy_and_motion": "F 100%; stretches Ge–F"}], "optical_modes_by_where_symmetry_allows_them": {"Raman": "15Ag + 15Bg", "infrared": "17Au + 16Bu"}, "mean_electronic_permittivity": 2.75}, "ground_state": {"method": "r²SCAN+rVV10", "program": "dft", "energy_above_hull_meV_per_atom": 0, "magnetic_order": "none"}, "notes_on_the_results": {"notes": ["In the vibration at 626 cm⁻¹, with the largest move of an atom taken as 0.1 Å, the first-order changes of length include −0.06 to +0.10 Å for Ge–F (1.77 to 2.01 Å long, and changing most at 1.77).", "For the three strongest lines, the sites with at least 15% of the kinetic energy are: F3 (43%), F1 (36%) and F2 (20%) in the Ag line at 626 cm⁻¹; Ge2 (86%) in the Ag line at 53 cm⁻¹; F3 (41%), Ge2 (37%) and F2 (15%) in the Ag line at 180 cm⁻¹. An element's sites are numbered in the structure's order.", "A separate calculation of its harmonic spectrum, by frozen waves, found no imaginary mode at its own wavevectors."]}, "run_times": {"this_property": ["r²SCAN+rVV10 finite-difference Γ-point phonons with their ground state (22 atoms, 32 k-points): 95 s on 16 vCPUs (AMD EPYC).", "r²SCAN DFPT permittivity and Born charges with their ground state (22 atoms, 32 k-points, further k-points of its own for the field's response): 14 s on 16 vCPUs (AMD EPYC).", "r²SCAN DFPT Raman tensors and χ⁽²⁾ with their ground state (22 atoms, 24 k-points, 50-point k-mesh for the density and further k-points of its own for the field's response): 1.8 min on 16 vCPUs (Intel Xeon).", "Together these used 58 vCPU-minutes."]}}